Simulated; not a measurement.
{"material": "amorphous SiO₂/largely crystalline HfO₂ with an oxide layer of 50% Pm and 50% Zr, at 3.6×10¹⁴ cations/cm²", "family": "thinner and thicker dipole layers between amorphous silica and largely crystalline hafnia", "design": {"dopant": "Pm", "codopant": "Zr", "share": 50, "cations": 4}, "added_cations_1e14_per_cm2": {"Pm": 1.81, "Zr": 1.81}, "method": "Learned potentials made this structure. NEP89 quenched the two films, and PET-MAD relaxed them, and then, with every mass set to 25 u, melted the middle of the stack at 5000 K, held it at 3200 K for 4.5 ps, cooled it to 1400 K in 9 ps and then to 100 K, and relaxed it. r²SCAN in our DFT code at 500 eV (PAW, Γ point, dipole correction) then relaxed it for up to 12 steps, towards 0.12 eV/Å. Atoms tagged 0 stayed where the potentials put them, and those tagged 2 moved as one body. The undoped stacks' and crystalline oxides' values were calculated beforehand in our DFT code, with the same PAW files. A threshold shift is the vacuum step of a blank, which is the same stack with a layer of HfO₂, less this stack's. The learned potential is poor for open 4f shells, so it melted La in place of Pm, and only the DFT relaxation tells the two apart. There Pm is trivalent, with its 4f electrons held in the core, so their levels are left out of the gap. The blank's layer has as many cations as this one. What HSE06 adds to the blank is taken from a blank with eight. No cell was tested for whether bonds still join the silica to the hafnia.", "check_against_measurements": "At this dose the method failed its check. With La, Al and Y, mean shifts from the blank were 0.165 V off, where predicting no shift gives 0.166, though the three came out in the measured order. From the stack with no layer, which wasn't the check's zero, they were 0.05 V off. The measured values were interpolated or scaled from other doses, and the other elements and quantities are unchecked at this one. No measured shift was compared for Pm. No measured shift was compared for Zr.", "limits": "There is no silicon channel, gate metal or fixed charge, and the layer was put at the interface by hand. The potentials have no explicit long-range electrostatics. PET-MAD's energies favour large dipoles more than r²SCAN's do, so it probably exaggerates differences between layers. The slab's free faces can set its gap. The melt's height is fixed by an assumed volume for each oxide, which the added thickness mostly repeats.", "note": "This is one small glass. Its step scatters from glass to glass by 0.6 to 1.2 V, depending on the layer, so only the mean of many is a prediction. A state's shares are as our DFT code divides it among the atoms, and another division would give other shares.", "caution": "Some of these results are doubtful; see the notes after them.", "zero_of_the_shifts": "The blank only adds HfO₂ to HfO₂, which should shift nothing, yet its vacuum step lies 0.21 ± 0.05 V from that of the stack with no layer, for an unknown cause. So the zero of these shifts is unsure by about that much, and those from the blank were mostly more negative than the measured ones.", "threshold_shift_of_all_cells_V": {"mean": -0.258, "standard_error": 0.069, "cells": 127, "mean_from_the_stack_with_no_layer": -0.045}, "r2SCAN": {"vacuum_step_hafnia_less_silica_eV": 0.846, "slab_gap_eV": 3.17, "highest_filled_state_shares": {"O": 0.95, "Si": 0.0, "Hf": 0.05, "Pm": 0.0, "Zr": 0.0}, "lowest_empty_state_shares": {"O": 0.69, "Si": 0.28, "Hf": 0.01, "Pm": 0.02, "Zr": 0.0}, "threshold_shift_V": -1.137, "largest_force_left_eV_per_angstrom": 0.052, "dopants": {"Pm": {"effective_coordination_number": 4.4, "oxygen_bond_angstrom": 2.277, "share_of_its_oxygens_on_Si": 0.0, "share_of_its_oxygens_on_Hf": 0.89}, "Zr": {"effective_coordination_number": 4.69, "oxygen_bond_angstrom": 2.034, "share_of_its_oxygens_on_Si": 0.0, "share_of_its_oxygens_on_Hf": 0.9}}, "Si_O_Si_bridges": 48, "oxygens_on_one_Si": 0, "O_O_bonds": 0}, "structure_from_the_learned_potentials": {"cell_angstrom": [10.5, 10.5, 28.0], "elements": "O O O O Si O O Si O Si O Si O O O O O Si Si O O Si Si Si O Si O O O Si O O O Si Si O O O Si O Si O O Si O Si O O Si O O O O O Si O O O O O O Si O Si Si O O O Si O O Si O O Hf O O O O O Hf O Hf Hf O O O Hf Hf O Hf Hf O O Hf Hf O O O O O O O O O Hf O O Hf Hf O O O O O O O Hf O O O Hf Hf Hf O Hf Hf O O O Hf O O O Hf O O O Hf O Hf O Hf O O O Pm Pm O O O O Zr O Zr", "tags": "11101010110011101010101001111111010100000111000000000001100111001111000111221212221211212222211111112212122121221211212111211122221221122111212211111111111", "positions_angstrom": [[2.344, 5.825, 11.546], [7.724, 8.397, 9.682], [9.841, 2.529, 12.113], [5.884, 2.443, 5.6], [0.718, 1.788, 11.61], [0.564, 1.267, 5.515], [7.246, 1.746, 12.07], [8.22, 1.629, 8.4], [8.664, 6.018, 9.569], [3.604, 5.361, 10.606], [4.979, 0.571, 7.365], [3.121, 4.092, 7.782], [0.559, 8.677, 15.1], [0.42, 9.411, 9.799], [0.918, 8.077, 12.005], [8.508, 2.124, 5.36], [9.062, 9.303, 11.794], [9.2, 8.319, 5.977], [1.38, 8.296, 9.08], [8.0, 7.351, 5.371], [5.786, 0.966, 9.924], [5.835, 0.018, 8.618], [7.666, 8.598, 11.295], [1.862, 1.843, 8.877], [3.276, 1.653, 5.731], [4.281, 7.826, 9.165], [8.497, 2.163, 9.883], [3.114, 4.962, 9.132], [10.12, 5.804, 11.793], [0.957, 6.608, 11.285], [8.018, 4.298, 11.539], [0.845, 6.873, 9.684], [7.012, 6.582, 7.648], [8.585, 5.794, 11.174], [3.934, 6.487, 6.269], [2.891, 8.524, 9.628], [9.583, 1.3, 7.596], [5.411, 6.386, 5.575], [4.66, 1.943, 6.549], [0.157, 7.94, 5.328], [6.974, 6.236, 6.047], [0.652, 0.24, 12.116], [3.19, 1.906, 9.85], [8.375, 2.701, 11.384], [1.915, 0.639, 7.785], [9.534, 1.0, 5.993], [1.792, 3.168, 7.914], [2.84, 7.321, 5.41], [8.152, 7.243, 8.608], [7.395, 0.229, 8.212], [2.162, 9.77, 5.524], [4.149, 7.168, 7.711], [7.429, 4.682, 5.728], [3.195, 5.057, 6.494], [1.643, 8.293, 5.907], [4.649, 1.433, 12.07], [4.595, 6.657, 10.309], [9.048, 9.944, 5.726], [7.467, 2.858, 7.642], [7.71, 7.031, 11.823], [4.177, 3.981, 11.282], [6.042, 0.782, 11.504], [4.41, 3.12, 7.639], [1.981, 0.748, 6.14], [3.575, 2.443, 11.354], [0.677, 1.809, 9.983], [5.346, 9.033, 9.022], [2.105, 2.482, 12.128], [7.337, 3.072, 6.034], [9.196, 7.953, 7.58], [1.437, 8.235, 7.504], [0.147, 9.381, 11.402], [9.284, 0.906, 16.861], [0.272, 8.596, 18.968], [2.211, 0.576, 22.244], [0.459, 6.974, 22.669], [7.322, 5.518, 14.941], [2.215, 9.822, 20.66], [7.202, 0.578, 18.171], [5.712, 9.83, 20.657], [9.21, 0.577, 22.242], [5.712, 7.303, 20.858], [9.166, 9.937, 18.533], [5.711, 0.58, 22.241], [9.088, 8.628, 16.992], [4.087, 3.47, 14.574], [5.711, 2.053, 20.851], [7.604, 2.281, 17.252], [7.462, 8.416, 21.14], [7.462, 4.534, 22.614], [5.711, 5.829, 22.245], [0.463, 3.162, 21.142], [3.963, 4.533, 22.617], [0.478, 3.404, 19.007], [7.408, 7.081, 16.343], [0.475, 2.137, 17.361], [5.83, 8.304, 17.101], [7.686, 8.291, 14.801], [2.124, 6.225, 16.922], [2.844, 0.624, 14.18], [0.461, 4.532, 22.614], [9.212, 7.298, 20.848], [0.543, 0.665, 18.746], [7.464, 6.976, 22.668], [7.537, 8.758, 19.13], [7.462, 3.166, 21.14], [2.211, 7.295, 20.854], [9.305, 3.503, 17.07], [3.96, 8.414, 21.144], [9.154, 4.93, 18.551], [7.462, 9.784, 22.616], [0.46, 9.782, 22.611], [7.552, 3.378, 18.997], [2.212, 2.045, 20.853], [4.2, 0.52, 18.261], [3.943, 8.594, 19.0], [3.959, 6.975, 22.672], [5.534, 4.708, 18.548], [9.213, 2.048, 20.853], [3.957, 5.961, 18.702], [3.93, 3.511, 19.087], [2.241, 4.744, 18.486], [3.961, 3.166, 21.142], [3.903, 7.356, 17.137], [7.386, 5.86, 18.228], [2.434, 10.246, 18.568], [2.211, 5.826, 22.246], [5.711, 4.581, 20.659], [3.961, 1.725, 22.668], [3.963, 9.783, 22.618], [2.542, 2.305, 15.166], [7.46, 1.727, 22.666], [9.209, 9.826, 20.657], [0.39, 5.951, 18.716], [5.728, 9.718, 18.559], [9.212, 4.575, 20.656], [0.461, 1.723, 22.672], [7.467, 2.834, 15.219], [0.444, 7.426, 17.274], [2.193, 8.77, 17.224], [9.211, 5.828, 22.24], [0.574, 2.645, 15.047], [0.462, 8.411, 21.14], [2.214, 4.574, 20.661], [2.146, 3.364, 17.001], [5.772, 3.237, 17.103], [9.123, 9.831, 14.93], [9.338, 4.332, 14.884], [6.502, 9.692, 11.74], [3.715, 8.146, 15.248], [2.004, 0.791, 16.605], [9.434, 6.11, 16.543], [5.778, 4.169, 15.327], [5.289, 5.767, 16.545], [2.362, 9.519, 15.241]]}, "structure_after_r2SCAN": {"cell_angstrom": [10.5, 10.5, 28.0], "elements": "O O O O Si O O Si O Si O Si O O O O O Si Si O O Si Si Si O Si O O O Si O O O Si Si O O O Si O Si O O Si O Si O O Si O O O O O Si O O O O O O Si O Si Si O O O Si O O Si O O Hf O O O O O Hf O Hf Hf O O O Hf Hf O Hf Hf O O Hf Hf O O O O O O O O O Hf O O Hf Hf O O O O O O O Hf O O O Hf Hf Hf O Hf Hf O O O Hf O O O Hf O O O Hf O Hf O Hf O O O Pm Pm O O O O Zr O Zr", "tags": "11101010110011101010101001111111010100000111000000000001100111001111000111221212221211212222211111112212122121221211212111211122221221122111212211111111111", "positions_angstrom": [[2.335, 5.791, 11.524], [7.731, 8.393, 9.682], [9.845, 2.56, 12.097], [5.884, 2.443, 5.6], [0.719, 1.785, 11.622], [0.564, 1.267, 5.515], [7.255, 1.73, 12.038], [8.22, 1.629, 8.4], [8.666, 6.008, 9.544], [3.612, 5.349, 10.602], [4.979, 0.571, 7.365], [3.121, 4.092, 7.782], [0.696, 8.437, 14.821], [0.409, 9.399, 9.783], [0.934, 8.057, 11.95], [8.508, 2.124, 5.36], [9.069, 9.248, 11.802], [9.2, 8.319, 5.977], [1.379, 8.285, 9.084], [8.0, 7.351, 5.371], [5.794, 0.96, 9.916], [5.835, 0.018, 8.618], [7.66, 8.562, 11.309], [1.862, 1.843, 8.877], [3.276, 1.653, 5.731], [4.282, 7.822, 9.172], [8.516, 2.148, 9.872], [3.118, 4.964, 9.121], [10.117, 5.767, 11.741], [0.952, 6.579, 11.258], [7.994, 4.276, 11.474], [0.856, 6.85, 9.652], [7.012, 6.582, 7.648], [8.574, 5.769, 11.155], [3.934, 6.487, 6.269], [2.892, 8.523, 9.621], [9.583, 1.3, 7.596], [5.411, 6.386, 5.575], [4.66, 1.943, 6.549], [0.157, 7.94, 5.328], [6.974, 6.236, 6.047], [0.616, 0.234, 12.095], [3.199, 1.907, 9.829], [8.374, 2.692, 11.37], [1.915, 0.639, 7.785], [9.534, 1.0, 5.993], [1.792, 3.168, 7.914], [2.84, 7.321, 5.41], [8.152, 7.243, 8.608], [7.395, 0.229, 8.212], [2.162, 9.77, 5.524], [4.149, 7.168, 7.711], [7.429, 4.682, 5.728], [3.195, 5.057, 6.494], [1.643, 8.293, 5.907], [4.657, 1.409, 12.029], [4.598, 6.648, 10.298], [9.048, 9.944, 5.726], [7.467, 2.858, 7.642], [7.68, 6.987, 11.785], [4.196, 3.967, 11.248], [6.05, 0.76, 11.499], [4.41, 3.12, 7.639], [1.981, 0.748, 6.14], [3.592, 2.432, 11.343], [0.686, 1.808, 9.986], [5.347, 9.028, 9.0], [2.122, 2.464, 12.112], [7.337, 3.072, 6.034], [9.196, 7.953, 7.58], [1.437, 8.235, 7.504], [0.143, 9.363, 11.392], [9.446, 0.618, 16.608], [0.45, 8.344, 18.725], [2.367, 0.323, 22.012], [0.615, 6.722, 22.436], [7.48, 5.232, 14.625], [2.371, 9.57, 20.428], [7.314, 0.276, 17.826], [5.868, 9.577, 20.424], [9.366, 0.324, 22.01], [5.868, 7.05, 20.625], [9.317, 9.648, 18.312], [5.867, 0.327, 22.009], [9.26, 8.322, 16.774], [4.22, 3.211, 14.336], [5.867, 1.8, 20.619], [7.731, 2.012, 17.009], [7.619, 8.164, 20.908], [7.618, 4.282, 22.381], [5.867, 5.576, 22.013], [0.619, 2.909, 20.91], [4.119, 4.281, 22.385], [0.632, 3.149, 18.772], [7.515, 6.771, 16.058], [0.624, 1.85, 17.16], [5.972, 8.017, 16.878], [7.754, 8.059, 14.596], [2.282, 5.925, 16.692], [2.962, 0.376, 13.93], [0.618, 4.279, 22.381], [9.368, 7.045, 20.615], [0.683, 0.403, 18.536], [7.621, 6.724, 22.435], [7.693, 8.511, 18.893], [7.618, 2.914, 20.907], [2.368, 7.042, 20.622], [9.462, 3.204, 16.851], [4.116, 8.162, 20.912], [9.319, 4.641, 18.334], [7.618, 9.532, 22.383], [0.616, 9.529, 22.379], [7.709, 3.091, 18.757], [2.368, 1.792, 20.62], [4.321, 0.226, 18.005], [4.079, 8.317, 18.756], [4.116, 6.722, 22.44], [5.703, 4.449, 18.32], [9.369, 1.796, 20.62], [4.138, 5.693, 18.424], [4.093, 3.252, 18.836], [2.417, 4.457, 18.258], [4.117, 2.913, 20.91], [4.057, 7.097, 16.878], [7.564, 5.577, 17.974], [2.566, 9.938, 18.336], [2.367, 5.573, 22.014], [5.867, 4.328, 20.426], [4.117, 1.472, 22.436], [4.119, 9.531, 22.385], [2.659, 2.057, 14.939], [7.616, 1.474, 22.434], [9.365, 9.573, 20.425], [0.532, 5.692, 18.493], [5.865, 9.435, 18.328], [9.368, 4.322, 20.424], [0.618, 1.471, 22.439], [7.631, 2.571, 14.986], [0.608, 7.12, 17.055], [2.333, 8.472, 16.965], [9.367, 5.575, 22.007], [0.716, 2.425, 14.751], [0.618, 8.159, 20.907], [2.37, 4.321, 20.429], [2.286, 3.071, 16.771], [5.936, 3.004, 16.849], [9.278, 9.525, 14.846], [9.468, 4.023, 14.744], [6.512, 9.676, 11.722], [3.851, 7.88, 14.987], [2.112, 0.508, 16.354], [9.61, 5.811, 16.251], [5.935, 3.909, 15.057], [5.493, 5.53, 16.252], [2.495, 9.263, 14.995]]}, "notes_on_the_results": {"known_limit": "Where our DFT code holds a lanthanide's 4f shell in the core, it uses pslibrary's PAW files with an added f projector. That projector was set by agreement with VASP, so a repeat in VASP isn't wholly independent. "}, "run_times": ["melt and quench of 2 cells with the learned potential PET-MAD, 64 runs (155 atoms): 2,363 to 4,359 s each on 4 vCPUs (AMD EPYC, Intel Xeon).", "r²SCAN relaxation in our DFT code, 127 runs (155 atoms): 109 to 729 s each on 16 vCPUs (AMD EPYC, Intel Xeon).", "HSE06 single point in our DFT code, 4 runs (155 atoms): 402 to 594 s each on 16 vCPUs (AMD EPYC)."]}